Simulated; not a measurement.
{"formula": "Fr2NaFeF6", "space_group": "Fm-3m", "property": "electric field gradients and quadrupole couplings", "method": {"name": "r²SCAN+U (U = 2.5 eV on Fe)", "program": "dft", "known_error": "In our tests on 74 crystals, none a known magnet or with a U, 83 quadrupole couplings lay typically 10% from the measured ones, but small ones can be far off, and in four salts with nearly degenerate d orbitals Fe's Mössbauer splittings were mostly 1.6 to 3 times too large."}, "notes": ["The gradients are for atoms at rest. Vzz is the tensor's principal value of largest size.", "The gradients are those of the magnetic state, whose order, uneven filling of the orbitals or slight distortion can give a site a gradient or an asymmetry that the structure's symmetry forbids. Where it makes a site's atoms differ, the largest is given.", "The values leave out spin–orbit coupling.", "The remaining notes are on the crystal's structure and ground state.", "Nearly all the compounds of Fr from which the hull is built are copies of like elements' compounds, so a missing competing phase is likelier than usual.", "In our tests on five chlorides and bromides, the gap in r²SCAN with a U was up to 1.5 eV too narrow. We have tested no fluoride, whose gap may be several eV too narrow.", "r²SCAN+U can choose the wrong magnetic order, or give one to a crystal that really has none."], "caution": "The crystal's structure or ground state is in some doubt; see the notes after the results.", "structure": {"cell": {"a": 8.871}, "sites": [["Fr", "8c", 0.25, 0.25, 0.25], ["Na", "4a", 0, 0, 0], ["Fe", "4b", 0.5, 0.5, 0.5], ["F", "24e", 0.2783, 0, 0]], "relaxed_in": "r²SCAN+U (U = 2.5 eV on Fe)", "starting_structure": "a guess, made by putting other elements into another crystal's structure, with its cell estimated from like compounds, by learned potentials and a fit to DFT's volumes"}, "values": {"sites": {"Fr": {"Vzz_1e21_V_per_m2": 0.0}, "Na": {"Vzz_1e21_V_per_m2": 0.0}, "Fe": {"Vzz_1e21_V_per_m2": 0.0}, "F": {"Vzz_1e21_V_per_m2": 7.3, "asymmetry": 0.0, "Vzz_axis": "along ⟨100⟩ (towards a neighbouring Fe)"}}}, "ground_state": {"method": "r²SCAN+U", "program": "dft", "energy_above_hull_meV_per_atom": 14, "magnetic_order": "antiferromagnetic", "kind_of_order_is_decided_in_this_method": false}, "notes_on_the_results": {"notes": ["Among the atoms of F, Vzz lies along 3 different directions.", "By Löwdin's projections, F's p orbital along the axis of Vzz holds 1.86 electrons, and the two across it 1.95 each on average. These counts move charge from anions to cations, so they compare only between sites with like neighbours, and to about 0.03 electron. In our tests an imbalance of under 0.2 electron followed the gradient poorly.", "The remaining notes are on the crystal's structure and ground state.", "The crystal lies 14 meV per atom above another structure of this formula, one built by analogy with a form of Cs₂NaFeF₆, in space group R-3m.", "The magnetic order is undecided, since the lowest states are too close to rank with confidence."]}, "run_times": {"this_property": ["r²SCAN+U single point with electric field gradients (20 atoms, 108 k-points, spin-polarised): 18 s on 16 vCPUs (Intel Xeon).", "r²SCAN+U single point (20 atoms, 108 k-points, spin-polarised): 70 s on 16 vCPUs (Intel Xeon).", "Together these used 23 vCPU-minutes."]}}